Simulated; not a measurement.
{"formula": "SrIr4Ge6", "space_group": "I-42m", "property": "optical response and colour of a metal", "method": {"name": "r²SCAN", "program": "dft", "known_error": "In our tests on 21 metals, its reflectance near 633 nm missed the measured one by 4 percentage points in the median, but by 19 to 28 in copper, TiN and AuAl₂, and in an earlier test by 38 in VN."}, "notes": ["The spectrum is that of independent particles, without local fields or spin–orbit coupling. The free electrons' damping isn't calculated, but taken as 0.1 eV. The transitions between bands are smeared by 0.1 eV, and their lifetimes, which would smooth peaks and dips, are left out.", "A reflectance is a flat surface's at normal incidence, and the colour is that of its mirror reflection in daylight. They and ε are means over polarisations. The film is free-standing and has that mean ε, and the sunlight is AM1.5G. The sphere is far smaller than the wavelength, and a value for a range is a mean over photon energy.", "The lowest plasmon is taken as the first energy at which ε₁ rises through zero with an ε₂ under 2, or under 5 if that zero is sharp. The strongest peak of energy loss can lie far higher. Over 8 eV ε₁ often grazes zero, so the plasmon can be many eV wide, and another zero could have counted. Its energy hasn't been tested against measurement."], "structure": {"cell": {"a": 6.663, "c": 8.979}, "sites": [["Sr", "2a", 0, 0, 0], ["Ir", "8i", 0.1782, 0.1782, 0.4119], ["Ge", "4c", 0, 0.5, 0], ["Ge", "8i", 0.1718, 0.1718, 0.6954]], "relaxed_in": "r²SCAN", "starting_structure": "a calculated one from the Open Quantum Materials Database"}, "values": {"unscreened_plasma_energy_of_free_electrons_eV": 2.98, "least_unscreened_plasma_energy_over_polarisations_eV": 1.15, "polarisation_of_plasmon_and_onset": "across c", "lowest_plasmon_eV": 18.44, "interband_onset_eV": null, "reflectance_percent": {"450 nm": 48, "550 nm": 46, "633 nm": 44, "650 nm": 43}, "permittivity_at_633_nm": {"ε1": 20, "ε2": 11}, "interband_ε2": {"0.5 eV": 27, "0.75 eV": 9.0, "1 eV": 6.2, "1.25 eV": 8.0, "1.5 eV": 5.6, "2 eV": 12, "3 eV": 19, "5 eV": 9.7}, "colour_CIELAB": {"L*": 74, "a*": 0, "b*": -2, "C*": 2}, "sunlight_absorbed_by_an_opaque_piece_percent": 56, "daylight_through_a_10_nm_film_percent": 24, "width_of_hyperbolic_range_eV": 0.1, "absorption_of_a_small_sphere_in_water_um2_per_um3": {"400 to 700 nm": 7.4, "700 to 1350 nm": 4.5}, "mean_interband_ε2_from_800_to_2500_nm": 9.4}, "ground_state": {"method": "r²SCAN", "program": "dft", "energy_above_hull_meV_per_atom": 10, "magnetic_order": "none"}, "notes_on_the_results": {"notes": ["The free electrons' plasma energy is 2.98 eV (3.6 across c and 1.1 along c). The plasmon is given for light polarised across c, where the crystal conducts best. That polarisation's ε₁ first rises through zero at 0.96 eV, but with an ε₂ of 8.4 that is too damped to count as a plasmon. The lowest zero that is sharp, or has little loss, is the plasmon at 18.44 eV.", "Up to 8 eV, the mean ε₂ of the transitions between bands has local peaks of 28 at 0.5 eV and 20 at 2.7 eV. For light polarised across c, the ε₂ of the transitions between bands is already over 1 at 0.3 eV, the lowest energy that is looked at, so no onset is given. A clear window, in which it stays under 1 just above the plasmon, is looked for only where the plasmon lies under 5 eV.", "At 633 nm, depending on the polarisation, it reflects 43% across c and 46% along c, a contrast of 3 points.", "Between 0.5 and 5 eV, a small sphere of it in water absorbs with its most prominent peak at 0.92 eV, where its cross-section for each volume is 7.6 μm² per μm³ and ε is −2.5 + 8.7i for the polarisation that absorbs most. By 5 eV that cross-section has risen further, to 50. The sphere's plasmon needs ε₁ near −3.5 and a small ε₂.", "From 0.67 eV to 0.77 eV the crystal is hyperbolic: ε₁ is negative for one polarisation and positive for another, and in both larger in size than ε₂. The loss matters least at 0.72 eV, where ε is −19 + 18i across c and 18 + 2.5i along c. Its lower end is set by the negative ε₁, and just beyond it ε is −24 + 24i across c. Its upper end is set by the negative ε₁, and just beyond it ε is −13 + 13i across c."]}, "run_times": {"this_property": ["r²SCAN single point with independent-particle optics (11 atoms, 7×7×7 k-mesh, 166 bands, k·p interpolation between the k-points): 2.6 min on 4 vCPUs (AMD EPYC)."]}}